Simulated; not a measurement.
{"formula": "Y4PdO7", "space_group": "P-1", "property": "spin–orbit splittings at the band edges", "method": {"name": "r²SCAN with spin–orbit coupling", "program": "dft", "known_error": "In our tests on 11 semiconductors with no atom heavier than tellurium, r²SCAN's split-off energies were typically 5% under the measured ones (in Carrier and Wei, arXiv:cond-mat/0403409), while its gaps are usually too narrow, and its spin splittings have had only one test against measurement (Sakano et al., arXiv:1205.3005)."}, "notes": ["The bands, and so the gap, were made self-consistent with spin–orbit coupling, with no atom moved.", "The crystal has an inversion, which with time reversal keeps every level twofold, so no band's spins are split.", "Coordinates of k are in the reciprocal axes of the conventional cell.", "The remaining notes are on the crystal's structure and ground state.", "In our tests on compounds of Rh, Ir, Pd, Pt or Au with oxygen or a halogen, the gap in r²SCAN was typically 30 to 50% narrower than HSE06's, which may itself be too wide."], "values": {"r²SCAN_gap_without_the_coupling_eV": 1.55, "r²SCAN_gap_with_the_coupling_eV": 1.52, "valence_top_at": "Γ", "conduction_bottom_at": "zone-boundary point k = (0, 0.5, 0)", "valence_spin_splitting_meV": 0, "valence_spin_splitting_coefficient_α_eV_Å": 0, "conduction_spin_splitting_meV": 0, "conduction_spin_splitting_coefficient_α_eV_Å": 0}, "structure": {"cell": {"a": 6.7, "b": 7.041, "c": 7.697, "alpha": 68.47, "beta": 71.49, "gamma": 84.56}, "sites": [["Y", "2i", 0.2095, 0.6226, 0.2867], ["Y", "2i", 0.2088, 0.6013, 0.7684], ["Y", "2i", 0.337, 0.1746, 0.1191], ["Y", "2i", 0.368, 0.1426, 0.6453], ["Pd", "1a", 0, 0, 0], ["Pd", "1b", 0, 0, 0.5], ["O", "2i", 0.0598, 0.9251, 0.759], ["O", "2i", 0.151, 0.4086, 0.5979], ["O", "2i", 0.1583, 0.4624, 0.1001], ["O", "2i", 0.2633, 0.8523, 0.412], ["O", "2i", 0.3018, 0.9291, 0.9949], ["O", "2i", 0.4388, 0.3464, 0.797], ["O", "2i", 0.4928, 0.2069, 0.3254]], "relaxed_in": "r²SCAN", "starting_structure": "a guess, made by putting other elements into another crystal's structure, and relaxing or resizing it with learned potentials"}, "ground_state": {"method": "r²SCAN", "program": "dft", "energy_above_hull_meV_per_atom": 20, "magnetic_order": "none"}, "notes_on_the_results": {"notes": ["Without the coupling, the valence edge at Γ has three levels within 251 meV. With it, the second pair of levels there lies 206 meV lower than the first, and the third 301 meV lower. The closest fit to one threefold level has a split-off energy of 143 meV, with the reverse of the coupling's sign in p orbitals. That doesn't count as a value, since unrelated levels can fit an energy so far under their spread by chance.", "Without the coupling, the conduction edge isn't a threefold level that lies clear of the other bands, so it gets no split-off energy."]}, "run_times": {"this_property": ["r²SCAN+SOC single point with band energies (24 atoms, 36 k-points, with a search for the band edges over many further k-points): 24 s on 16 vCPUs (AMD EPYC)."]}}